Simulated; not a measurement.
{"fragment": "TaCl", "formula": "TaCl", "covered_by": "Al*, 24 in the cell, or 17.2 a nm²", "face": "Al₃Ta(110)", "about": "Part of a network of reactions for the thermal atomic layer deposition of Al3Ta on itself. The slab was cut from the crystal at rev-vdW-DF2's lattice (a = 3.846, c = 8.550 Å), and is 8.1 Å thick, with its lowest 57% of atoms held and Al outermost. In rev-vdW-DF2 it had the lowest surface energy of 23 endings of 9 low-index faces that aren't polar, each in its smallest cell, at chemical potentials midway between those of the film's equilibria with its two neighbouring solids. In rev-vdW-DF2's tests of this slab with Cl, CO and an adatom, a finer k-mesh than the energies' moved an energy of adsorption by up to 0.01 eV (0.7%), a wider cell (where the site was the same) by 0.01 eV (0.6%), and more held layers by 0.04 eV (2.3%), where the percentages are of those energies' mean size.", "method": "Plane-wave PAW DFT in our DFT code. rev-vdW-DF2 made the structures and vibrations, from starts that learned potentials proposed, and r²SCAN+rVV10, optB88-vdW and RPBE are single points on those structures. optB88-vdW is close kin to rev-vdW-DF2, so their agreement shows little. RPBE has no dispersion, so it binds large fragments too weakly, to the slab and to each other. A star marks what is adsorbed. Energies are electronic, with no zero-point energy unless they say so. PET-MAD ran with D3 dispersion. The slab is Al66Ta18, with its lowest 48 atoms held, in a cell of 1.40 nm² by 27.5 Å, with a dipole correction. Its k-mesh is 2×2 shifted for structures and 3×3 for energies, which are extrapolated from a Gaussian smearing of 0.2 eV. Each energy had a search for lower electronic states. rev-vdW-DF2's also tested for a magnet, and the other methods have spin only where it found one. In a bond or a structure the slab's atoms are marked (s) and the layer's (l), and z is from the slab's highest atom under the layer alone. Atoms count as bonded within 1.22 times the sum of their covalent radii plus 0.1 Å, and hollows of different stacking aren't told apart. Wavenumbers are with the slab held still, so by the reduced mass the stretch of a bond to one of its atoms is too low, by up to about half where that atom is much the lighter. The layer is held still too, so the stretch of a heavy atom's bond to one of its light atoms can be several times too low. The layer serves as the surface. Its atoms stay near their places in the lowest arrangement found in which all touch the slab, and none of the slab's moves by over about 1.8 Å. Each energy is taken against that layer alone. Whatever the equation names is added to the whole layer. Whether such a layer would form, or last at a process's temperature, isn't tested here.", "the_layer_alone_in_rev-vdW-DF2": {"copies_by_their_bonds": {"Al to 1 Al": 12, "Al to 5 Al": 6, "Al to 4 Al and 1 Ta": 6}, "contacts_of_bonding_length_between_copies": {"Al–Al": 72}}, "known_errors": ["Against 9 binding energies of H, O and small molecules on Ru, Rh and Ir, derived from measurements, the mean absolute error was 0.33 eV (29% of the mean size) in rev-vdW-DF2, 0.49 (43%) in r²SCAN+rVV10, 0.33 (29%) in optB88-vdW and 0.29 (25%) in RPBE. In rev-vdW-DF2, all of them were too strong. RPBE's error is mostly that of NH₃ and two alkanes, which it binds too weakly or not at all. In rev-vdW-DF2, 7 differences between them of over 0.2 eV (0.61 on average) were 25% off, and 100% had the right sign. So rev-vdW-DF2 missed our pass mark (0.2 eV and 25%, with differences under 50% off and 85% right in sign). Trends between faces are barely tested. No measured case had a halogen, a precursor or a large ligand, or was on Mo or a compound.", "In all 26 whole reactions that were checked against tabulated enthalpies (of metal halides, carbonyls and RuO₄), all four methods put the way from the gaseous precursor to the film too far uphill, by a mean 1.6 to 1.9 eV a molecule (47% to 57% of the mean size). Their spread doesn't show this error, and how it's shared among the steps is unknown.", "That check is of clean faces. Among spectators only two values were checked, water's binding among O on Ru and CO's barrier to burning among O on Rh (with 0.44 of a layer, against the measured 0.5), and the mean absolute error was 0.18 eV (20% of the mean size) in rev-vdW-DF2, 0.33 (37%) in r²SCAN+rVV10, 0.18 (21%) in optB88-vdW and 0.27 (30%) in RPBE. These are too few for a pass.", "A lower arrangement may exist. A fragment that is no step's reactant has seldom had such a start.", "Of 161 random states and tops on covered faces, a search twice as long from another seed found one lower by over 0.1 eV for 29 (18%), by 1.12 eV at most, and only a higher one for 25. It found one for 1 of the 2 that had none.", "In 14 random cases with no spin in the narrower cells, VASP's r²SCAN+rVV10 gave the saddles' heights over their two ends within 0.008 eV of this program's on average (1.0% of their mean size), and 0.04 eV at worst."], "search": "The learned potential PET-MAD relaxed 40 starts, and then 16 changes to the lowest. Another learned potential relaxed the lowest again, with more starts. DFT relaxed 3 of the proposed structures.", "reaction": "Ta(solid) + HCl(g) → TaCl* + 0.5 H2(g)", "its_energy_eV": {"covered": {"rev-vdW-DF2": -0.52, "r²SCAN+rVV10": -0.52, "optB88-vdW": -0.76, "RPBE": -0.4, "range": "0.36 eV, 65% of their mean size (0.24 eV without RPBE)", "signs": "agree"}, "clean": {"rev-vdW-DF2": -0.19, "r²SCAN+rVV10": -0.28, "optB88-vdW": -0.32, "RPBE": -0.21}}, "rise_from_the_clean_face_eV": {"rev-vdW-DF2": -0.33, "r²SCAN+rVV10": -0.24, "optB88-vdW": -0.44, "RPBE": -0.18, "range": "0.26 eV, 87% of their mean size (0.20 eV without RPBE)", "signs": "agree"}, "in_rev-vdW-DF2": {"bonded": "Ta to 6 Al", "bonded_on_the_clean_face": "Ta to 5 Al", "bonds_to_the_slab_Å": {"Ta1–Al(l)": [2.69, 2.69, 2.72, 2.72, 2.74, 2.74]}, "own_bonds_Å": {"Ta1–Cl2": 2.29}, "bader_charge_e": -0.77, "bader_charges_e": {"Ta1": -0.19, "Cl2": -0.58}, "work_function_eV": {"the_layer_alone": 4.35, "with_it": 4.67}, "wavenumbers_cm-1": "45 47 118 119 127 364", "structure_Å": "Ta1 0.00 0.00 3.95; Cl2 -0.23 0.00 6.23; Al(l) 1.13 2.22 2.81; Al(l) 2.58 0.01 3.20; Al(l) 0.01 0.01 1.27; Al(l) 1.14 -2.22 2.82; Al(l) -1.70 1.79 2.81; Al(l) -1.69 -1.78 2.79"}, "doubts": ["Some of these results are doubtful; see the notes after them."], "notes_on_the_results": {"doubts": ["TaCl* moves distant atoms of the slab or the layer by up to 0.54 Å, so its energy may include a change of the face itself."]}, "run_times": ["a search for a fragment's layers with the learned potential PET-MAD (114 atoms): 2,377 s on 16 vCPUs (AMD EPYC).", "anneals by molecular dynamics, and relaxations with a learned potential, and not DFT (108 atoms): 143 s on one shared H100.", "relaxations with a learned potential, and not DFT, 2 runs (108 to 110 atoms): 1 to 3 s each on one shared H100.", "rev-vdW-DF2 relaxation of a slab in our DFT code, 5 runs (108 to 110 atoms): 69 to 438 s each on 16 vCPUs (AMD EPYC, Intel Xeon).", "rev-vdW-DF2 single point on a slab in our DFT code, with a search for lower electronic states, 4 runs (108 to 110 atoms): 64 to 701 s each on 16 vCPUs (AMD EPYC, Intel Xeon).", "a search for a fragment's poses with the learned potential PET-MAD (110 atoms): 199 s on 16 vCPUs (Intel Xeon).", "r²SCAN+rVV10 single point on a slab in our DFT code, with a search for lower electronic states, 2 runs (108 to 110 atoms): 146 to 443 s each on 16 vCPUs (AMD EPYC, Intel Xeon).", "optB88-vdW single point on a slab in our DFT code, with a search for lower electronic states, 2 runs (108 to 110 atoms): 74 to 152 s each on 16 vCPUs (Intel Xeon).", "RPBE single point on a slab in our DFT code, with a search for lower electronic states, 2 runs (108 to 110 atoms): 95 to 140 s each on 16 vCPUs (Intel Xeon).", "rev-vdW-DF2 force constants of an adsorbate by finite differences in our DFT code (110 atoms): 452 s on 16 vCPUs (Intel Xeon)."]}